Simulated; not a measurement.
{"formula": "CaMnSi", "space_group": "P4/nmm", "property": "core-level shift in X-ray photoemission", "of": {"line": "Si 2p", "reference": "silicon, in space group 227"}, "method": {"name": "r²SCAN without spin–orbit coupling, with a core electron taken out of one atom in a supercell of 96 atoms, and the valence electrons relaxed (ΔSCF). Our own script subtracts the reference crystal's result", "program": "VASP 6.6.1, with our DFT code and pydefect 0.10.1 for a charged supercell's images", "known_error": "Our only tests on magnets were ten lines of Fe, Co, Ni, NiO, Co₃Sn₂S₂, CuBi₂O₄ and VN (to which r²SCAN gives moments), of which divalent Cu's lay 1.5 eV below the measured one, and the others from 0.7 below to 0.4 above, while in ionic oxides without moments most lines were about 1 eV too high."}, "notes": ["The spins were started in the crystal's antiferromagnetic order. The reference, silicon, is calculated with no moments allowed, so any shift includes what the moments themselves do.", "Counted from the valence band's top, as the known error's measurements of such crystals are too, a shift tells as much of that top as of the atom's charge. Counted from the Fermi level, as most spectra are, the line would lie higher by up to that top's real distance from the conduction band. The top is r²SCAN's, whose error differs between kinds of state, so a small shift between two crystals with unlike tops may be the functional's.", "The reference is counted from its valence band's top, so the shift is higher than it would be from its Fermi level, by up to its gap. The reference's hole is corrected for its periodic images, and that is subtracted with it.", "A positive shift is a higher binding energy than the reference's. The initial-state part is from the level's depth in the ground state, and the screening part is positive where the hole is screened less well than in the reference. Satellites, vibrations and surfaces are left out.", "The level's depth is from the crystal's own cell, and the screening part from two runs of the supercell with the same settings, with the hole and without. There the hole's atom is a species of its own, and the others may have softer PAW files.", "The reference was calculated at its measured structure.", "The remaining notes are on the crystal's structure and ground state.", "r²SCAN can choose the wrong magnetic order, or give one to a crystal that really has none."], "caution": "Some of these results are doubtful; see the notes after them.", "structure": {"origin_choice": 2, "cell": {"a": 4.197, "c": 7.06}, "sites": [["Ca", "2c", 0.25, 0.25, 0.3326], ["Mn", "2a", 0.75, 0.25, 0], ["Si", "2c", 0.25, 0.25, 0.7908]], "relaxed_in": "r²SCAN", "starting_structure": "a measured one from the Crystallography Open Database"}, "values": {"binding_energy_from_the_valence_band_top_eV": 98.03, "binding_energy_shift_eV": -0.76, "initial_state_part_eV": -0.43, "screening_part_eV": -0.34, "counted_from": "the valence band's top", "reference_counted_from": "the valence band's top"}, "ground_state": {"method": "r²SCAN", "program": "our DFT code", "energy_above_hull_meV_per_atom": 0, "magnetic_order": "antiferromagnetic"}, "notes_on_the_results": {"notes": ["The permittivity couldn't be calculated, so the supercell is left charged, with no correction for that. The energies may be too low by 0.1 to 0.3 eV.", "The remaining notes are on the crystal's structure and ground state.", "Calculated moments can open a gap as narrow as this crystal's in one that is really a metal, as r²SCAN's do in TaSe₂, though a real gap may also be wider."]}, "run_times": {"this_property": ["Our DFT code, PBEsol+U DFPT permittivity and Born charges with their ground state (12 atoms, 144 k-points, 1,296-point k-mesh for the density and further k-points of its own for the field's response, spin-polarised): 4.8 min on 32 vCPUs (Intel Xeon).", "Our DFT code, r²SCAN DFPT permittivity and Born charges with their ground state (2 atoms, 9×9×9 k-mesh, further k-points of its own for the field's response): 3 s on 4 vCPUs (AMD EPYC).", "pydefect, image-charge correction: 2 s on 4 vCPUs (AMD EPYC).", "Its runs, timed or not, include those on its reference."]}}